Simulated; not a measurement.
{"title": "Diffusion of Bi through NbB₂, by Nb vacancies", "series": ["Bi in conducting borides, oxides and phosphides, on a metal's site", "Guests in NbB₂, on the Nb site"], "method": "Plane-wave PAW DFT in our DFT code, in a neutral periodic cell of the ideal crystal, of fixed size, at 0 K, with no zero-point energy or spin–orbit coupling. The learned potential PET-OMat-S 1.0 proposed starting structures, and gives none of the values. r²SCAN relaxed them with quicker settings: a 2×2×2 k-mesh, a smearing of 0.2 eV, coarser grids, larger cores for a host's late metals, and plane waves that fade out around 390 eV. r²SCAN's energies are single points at those structures, on a 6×6×5 mesh (interpolated from a coarser one) with that cutoff at 390 eV and a search for lower electronic and magnetic states, and are extrapolated from a smearing of 0.1 eV to none. PBEsol, RPBE and optB86b-vdW gave single points on the coarse mesh, with spin only where r²SCAN has moments and with those structures stretched to each one's own lattice, and take r²SCAN's correction for the mesh.", "search": "The potential found 10 forms and tried 60 paths between them. r²SCAN then made 13 relaxations, screened the saddles that could matter by single points, and made 9 climbing-image elastic bands, from bent starts. No saddle's vibrations were calculated. The search allows one vacancy, within 5.6 Å of the guest, and at most one host atom on a wrong site, so it leaves out clusters of vacancies. This is diffusion through the perfect lattice, while in a real film grain boundaries are often much faster.", "definitions": "The migration barrier is the highest saddle of the lowest path found on which the guest can travel without end, over the defect's lowest form. The pair has to travel as a whole, so the vacancy must also get round the guest, or leave it and come back. A binding energy is positive where the two attract. The activation energies are the highest saddle over the lone guest on its site, with and without the cost of making the vacancy, and hold at low temperature while few guests are paired. But where a vacancy costs less than the binding energy, most guests on these sites are paired in equilibrium, so the one with equilibrium vacancies counts from the pair, and equals the migration barrier. Clusters aren't allowed for. A guest that prefers another sort of site has to pay that difference too. A removed host atom joins its own pure element (body-centred cubic Nb; α-rhombohedral B), so energies for different sites aren't for one equilibrium. A relaxation volume is by how much the defect would swell the crystal at a fixed shape (which the bulk modulus also assumes), and directions are on the conventional cell's three axes.", "known_errors": "Against measurements, the main method's activation energies with equilibrium vacancies, taken at a pure element's chemical potential or midway between the two and not at these records' narrower limits, were 51% off on average (2.25 eV, and at worst 101% too high, for Mo in MoSi₂) for 10 cases in TiC, ZrC, NbC, NiAl, MoSi₂, TiSi₂, CoSi₂ and TiN, and 9 were too high. That misses our mark for the values. The other functionals erred alike. The cell's size and the search's limits explain a part. The rest, which wasn't tested, is probably that real samples are off stoichiometry, and diffuse by clusters of defects or along boundaries. So diffusion in a real film may be many decades faster. The barrier wasn't checked apart from the other terms. In tests, a final mesh 1.6 times as dense moved 9 barriers by 0.01 eV on average (0.4% of their size, and 0.03 eV at most), and 21 vacancies' formation energies by 0.03 eV on average (1.4% of their size, and 0.13 eV at most). Cells of twice the size moved 14 barriers by 0.09 eV on average (3.0% of their size, and 0.39 eV at most), and 12 vacancies' formation energies by 0.07 eV on average (2.3% of their size, and 0.29 eV at most). VASP in our DFT code's place moved 7 barriers by 0.01 eV on average (0.3% of their size, and 0.02 eV at most), and 4 vacancies' formation energies by 0.01 eV on average (0.3% of their size, and 0.02 eV at most). The search can miss a lower path or form. Of 53 routes that a test searched again, twice as hard and with other potentials, 4 ended with a saddle or a resting form over 0.1 eV lower, and 2 with one that much higher, by up to 23% of the barrier. Binding energies are less sure in proportion. The denser mesh moved 7 of them by 0.03 eV on average (9% of their size, and 0.06 eV at most), and the larger cells moved 10 by 0.04 eV (10%, and 0.14 eV at most).", "host": {"name": "NbB₂", "structure": "AlB₂ type", "space_group": "P6/mmm (191)", "r²SCAN lattice constants, Å": [3.102, 3.102, 3.324], "r²SCAN bulk modulus, GPa": 297, "supercell": "192 sites, at least 12.41 Å from their images", "formation energy, eV per atom": {"r²SCAN": -0.75, "PBEsol": -0.79, "RPBE": -0.71, "optB86b-vdW": -0.74}, "r²SCAN mean Bader charges, e": {"Nb": 1.42, "B": -0.71}}, "values": {"migration barrier, eV": {"r²SCAN": 5.75, "PBEsol": 6.05, "RPBE": 5.64, "optB86b-vdW": 5.75}, "vacancy's formation energy, eV": {"against pure Nb": {"r²SCAN": 1.35, "PBEsol": 1.87, "RPBE": 1.36, "optB86b-vdW": 1.57}}, "binding energy of the lowest pair, eV": {"r²SCAN": 0.43, "PBEsol": 0.36, "RPBE": 0.36, "optB86b-vdW": 0.36}, "activation energy at a fixed concentration of vacancies, eV": {"r²SCAN": 5.32, "PBEsol": 5.69, "RPBE": 5.28, "optB86b-vdW": 5.38}, "r²SCAN binding energy of a pair 5.37 Å apart, partly with the quicker settings, eV": 0.06, "the path's highest hop that moves the guest": {"in which": "the guest moves 2.42 Å", "its top over the lowest pair, eV": {"r²SCAN": 2.0, "PBEsol": 2.15, "RPBE": 2.11, "optB86b-vdW": 2.04}}, "directions": "That barrier is for travel within the (0 0 1) plane or any equivalent. A vacancy that goes further than 5.6 Å from the guest wasn't tried, and might open more directions at that barrier.", "migration barrier in all three dimensions (an upper bound), eV": {"r²SCAN": 7.68, "PBEsol": 8.03, "RPBE": 7.4, "optB86b-vdW": 7.68}, "agreement": "r²SCAN, PBEsol, RPBE and optB86b-vdW put the migration barrier from 5.64 to 6.05 eV, a spread of 7% of r²SCAN's value."}, "rates": {"about": "Each is log₁₀ of a rate in s⁻¹, as ν exp(−E/kT) with that functional's energy. ν is 5.6 THz, the frequency in a sine-shaped well of the limiting hop's r²SCAN height, length and mass. That leaves out the entropy and the number of equivalent hops, which can add two or more decades, and an error of 0.1 eV is 0.75 decades at 400 °C.", "one pair's passages over the highest saddle": {"100 °C": {"r²SCAN": -64.9, "PBEsol": -69.0, "RPBE": -63.4, "optB86b-vdW": -64.9}, "400 °C": {"r²SCAN": -30.3, "PBEsol": -32.5, "RPBE": -29.4, "optB86b-vdW": -30.3}, "800 °C": {"r²SCAN": -14.3, "PBEsol": -15.7, "RPBE": -13.7, "optB86b-vdW": -14.2}}}, "the lowest form, in r²SCAN": {"form": "The guest is on a site of Nb, 0.34 Å from its centre. Empty site: Nb (2.8 Å from the guest).", "guest's nearest atoms' distances, Å": {"B": [2.39, 2.39, 2.39, 2.39, 2.56, 2.56, 2.56, 2.56, 2.7, 2.7, 2.7, 2.7], "Nb": [2.99, 3.0]}, "guest's Bader charge, e": 1.04, "guest's Bader volume, Å³": 15.4, "guest's moment, μB": 0.0, "relaxation volume, Å³": 7.2, "atoms around the guest (x y z from it, Å)": "B 1.43 -0.63 -1.80; B 1.43 -0.63 1.80; B -0.17 -1.55 -1.81; B -0.17 -1.55 1.81; B 1.41 1.21 1.76; B 1.41 1.21 -1.76; B -1.76 -0.62 1.76; B -1.76 -0.62 -1.76; B -0.17 2.09 -1.70; B -0.17 2.09 1.70; B -1.73 1.19 1.70; B -1.73 1.19 -1.70; Nb 2.98 0.29 0.00; Nb -1.75 -2.43 0.00; Nb 1.39 2.99 0.00; Nb -3.29 0.29 0.00; Nb -0.18 0.30 -3.41; Nb -0.18 0.30 3.41; Nb -1.74 3.01 0.00"}, "the highest saddle, in r²SCAN": {"on a hop in which": "an atom of Nb moves 3.04 Å", "that atom's nearest atoms' distances, Å": {"B": [2.14, 2.14, 2.16, 2.17], "Nb": [2.7]}, "guest's nearest atoms' distances, Å": {"B": [2.4, 2.4, 2.41, 2.41, 2.56, 2.56, 2.57, 2.57, 2.68, 2.68, 2.69, 2.69], "Nb": [3.0, 3.02]}, "guest's Bader charge, e": 1.07, "guest's Bader volume, Å³": 15.2, "guest's moment, μB": 0.0, "relaxation volume, Å³": 14.3, "atoms around the guest (x y z from it, Å)": "B -0.15 -1.57 1.81; B -0.15 -1.57 -1.81; B 1.45 -0.67 1.80; B 1.46 -0.68 -1.80; B -1.74 -0.63 1.77; B -1.74 -0.63 -1.77; B 1.43 1.19 -1.77; B 1.43 1.19 1.77; B -1.71 1.17 1.70; B -1.71 1.17 -1.70; B -0.15 2.07 -1.71; B -0.15 2.07 1.71; Nb -1.74 -2.45 0.00; Nb 2.99 0.38 0.01; Nb -3.28 0.27 0.00; Nb 1.40 3.01 0.00; Nb -1.71 2.99 0.00; Nb -0.16 0.29 -3.43; Nb -0.16 0.29 3.43"}, "path": {"about": "Energies here are r²SCAN's with the quicker settings, over form A, which is the lowest with the final ones. These hops can be repeated without end, and each round advances the guest by 1.55 Å along [1 0 0] on average.", "forms": {"A": {"energy, eV": 0.0, "form": "The guest is on a site of Nb, 0.34 Å from its centre. Empty site: Nb (2.8 Å from the guest)."}, "B": {"energy, eV": 0.37, "form": "The guest is on a site of Nb, 0.01 Å from its centre. Empty site: Nb (5.4 Å from the guest)."}}, "hops": [{"from": "A", "to": "B", "in which": "an atom of Nb moves 3.04 Å", "top, eV": 5.63}, {"from": "B", "to": "A", "in which": "an atom of Nb moves 3.04 Å", "top, eV": 5.63}, {"from": "A", "to": "A", "in which": "the guest moves 2.42 Å", "top, eV": 2.02}]}, "notes_on_the_results": {"doubts": ["In r²SCAN this ideal crystal would gain by forming vacancies at any chemical potentials, so a real one probably differs from it, and nothing is given for an equilibrium."]}, "run_times": ["r²SCAN relaxation of the perfect supercell, in our DFT code (192 atoms): 84 s on 16 vCPUs (AMD EPYC).", "r²SCAN single points at the full cutoff, on the fine mesh with a search for lower electronic states, and on the coarse mesh, in our DFT code, 2 runs (191 to 192 atoms): 730 to 821 s each on 16 vCPUs (AMD EPYC).", "single points in PBEsol, RPBE, optB86b-vdW, in our DFT code, 2 runs (191 to 192 atoms): 158 to 238 s each on 8 vCPUs (AMD EPYC).", "relaxations of a reference crystal or molecule in each functional, in our DFT code, 8 runs (1 to 36 atoms): 5 to 50 s each on 8 vCPUs (AMD EPYC, Intel Xeon 6975P-C).", "a search for forms and paths with the learned potential PET-OMat-S 1.0, which only proposes structures (191 atoms): 1,095 s on 8 vCPUs (Intel Xeon).", "a stretch of the search for the lowest path, which is many r²SCAN relaxations and elastic bands, in our DFT code (191 atoms): 300 s on one H100.", "r²SCAN single points at the full cutoff, on the fine mesh with a search for lower electronic states, and on the coarse mesh, in our DFT code, 5 runs (191 to 192 atoms): 37 to 47 s each on one H100.", "single points in PBEsol, RPBE, optB86b-vdW, in our DFT code, 2 runs (191 to 192 atoms): 11 to 47 s each on one H100.", "a search for single sites' forms with the learned potential PET-OMat-S 1.0, which only proposes structures, 2 runs (191 to 192 atoms): 94 to 722 s each on 4 vCPUs (AMD EPYC).", "r²SCAN relaxations of one site, in our DFT code, 2 runs (191 to 192 atoms): 99 to 148 s each on 8 vCPUs (AMD EPYC, AMD EPYC 9755)."]}